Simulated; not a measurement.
{"formula": "GaRhSe3", "space_group": "Pnma", "property": "band gap", "method": {"name": "HSE06, without phonons or spin–orbit coupling, but for the values that name the coupling", "program": "dft"}, "notes": ["Coordinates of k are in the reciprocal axes of the conventional cell."], "values": {"band_gap_eV": 2.05, "gap_type": "indirect, but nearly direct", "valence_top_at": "zone-boundary point k = (0, 0, 0.5)", "conduction_bottom_at": "Γ", "least_direct_gap_eV": 2.07, "least_direct_gap_at": "Γ", "band_gap_with_spin_orbit_eV": 1.99}, "structure": {"cell": {"a": 10.032, "b": 3.766, "c": 12.448}, "sites": [["Ga", "4c", 0.236, 0.25, 0.2031], ["Rh", "4c", 0.407, 0.25, 0.8916], ["Se", "4c", 0.2617, 0.25, 0.3938], ["Se", "4c", 0.4123, 0.25, 0.6867], ["Se", "4c", 0.4323, 0.25, 0.0902]], "relaxed_in": "r²SCAN+rVV10", "starting_structure": "a calculated one from the Alexandria database"}, "ground_state": {"method": "r²SCAN+rVV10", "program": "dft", "energy_above_hull_meV_per_atom": 9, "band_gap_eV": 1.35, "magnetic_order": "none"}, "notes_on_the_results": {"notes": ["At their nearest, the two edges' k-points lie 0.25 Å⁻¹ apart.", "The gap with spin–orbit coupling is HSE06's, less the 0.06 eV that the coupling takes from the gap in r²SCAN on this structure."], "on_the_method": {"known_error": "In our tests on 13 compounds of Ru, Rh or Os without moments, to which it gave under 2.3 eV, HSE06's gap was always wider than the measured one, by 0.35 eV on average."}}, "run_times": {"this_property": ["HSE06 single point with band energies (20 atoms, 63 k-points, bands at 12 k-points): 1.7 min on 32 vCPUs (AMD EPYC).", "r²SCAN single point, 2 runs (20 atoms): 17 s (20 k-points) and 40 s (84 k-points) on 4 vCPUs (AMD EPYC).", "r²SCAN single point with band energies, 3 runs (20 atoms, 20 k-points): from 12 s (bands at 24 k-points) to 19 s (bands at 62 k-points) on 16 vCPUs (AMD EPYC), summing to 48 s.", "r²SCAN+SOC single point with band energies (20 atoms, 20 k-points, with a search for the band edges over many further k-points): 35 s on 16 vCPUs (AMD EPYC).", "Together these used 81 vCPU-minutes.", "Of these, the runs added for a study of the band edges with spin–orbit coupling (methods run: r²SCAN, r²SCAN+SOC) used 26 vCPU-minutes.", "A calculation may also rest on runs that weren't added for it."]}}